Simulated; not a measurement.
{"material": "amorphous Si₇₆Al₂₄ oxide", "family": "silicate glasses and oxynitrides", "design": {"base": "Si", "second": "Al", "second_percent": 24, "third": null, "third_percent": 0, "fourth": null, "fourth_percent": 0, "nitrogen": 0}, "nominal_atomic_percent": {"Al": 8.33, "O": 65.28, "Si": 26.39}, "method": "One cell of this glass, which learned potentials quenched from the melt and DFT then relaxed. One cell's values scatter about the glass's. Springs kept the hot anions from pairing. So fast a quench leaves more disorder than a real glass has, and the composition may really crystallise or unmix. VASP then calculated the cells in r²SCAN+rVV10 at one k-point, without spin. A cell counts as relaxed if no force is over 0.15 eV/Å. A learned potential proposes how the ions follow a strain or a field, and directions in which it slides are pinned. That can leave one cell's modulus a fifth too high. The moduli are Voigt's averages, an upper bound. Neighbours are counted within 1.32 times the cation's usual distance to its three nearest anions, and their means are over the cations. The mean bond length averages each kind of bond's median. The formation energy is from the elements' crystals and molecules, whose runs had their own cutoff and k-meshes, with no correction. The electrons' responses are plain r²SCAN's. The spectrum is of independent electrons on a finer mesh, with the empty bands raised by HSE06's shift. Tauc's line is fitted where α is 30,000 to 200,000 per cm, and no gap is given where it ends well below the cells' lowest transitions. The index is at 633 nm, from ε∞ in a finite field, with that spectrum's dispersion.", "check_against_measurements": {"summary": "Against measurements on dense films and bulk glasses of oxides and oxynitrides, this method's mean error, and its root-mean-square error in a change, were: density 1% low and 5% (45 cases); Young's modulus 18% low and 21% (29 cases); index 1% high and 3% (34 cases); dielectric constant κ 3% low and 37% (76 cases); Tauc gap 13% low and 23% (31 cases, and 1 with no value). Over amorphous materials of all sorts, they were 1% high and 2% for 50 bond lengths, and 1% high and 13% for 53 coordination numbers. No formation energy or thermal conductivity was compared.", "properties": {"density": {"bar": "met", "least_change_taken_as_resolved": "12%"}, "Young's modulus": {"bar": "missed, with an error in a change of 21% (23% among films), against a bar of 11% and 64% for predicting no change", "least_change_taken_as_resolved": "26%"}, "refractive index": {"bar": "missed, with an error in a change of 4.1% among films, against a bar of 3.5% and 19% for predicting no change", "least_change_taken_as_resolved": "7%"}, "dielectric constant κ": {"bar": "missed, with an error in a change of 37% (45% among films), against a bar of 15% and 90% for predicting no change", "least_change_taken_as_resolved": "57%"}, "Tauc gap": {"bar": "missed, with an error in a change of 23%, against a bar of 9% and 39% for predicting no change", "least_change_taken_as_resolved": "26%"}, "mean bond length": {"bar": "missed, with an error in a change of 2.7% among films, against a bar of 2% and 22% for predicting no change", "least_change_taken_as_resolved": "4%"}, "mean coordination number": {"bar": "missed, with an error in a change of 13% (15% among films), against a bar of 10% and 69% for predicting no change", "least_change_taken_as_resolved": "17%"}}}, "atoms_in_the_cell": {"Al": 8, "O": 64, "Si": 26}, "density_g_per_cm3": 2.371, "youngs_modulus_gpa": 77.917, "mean_coordination": 4.0, "mean_bond_length_angstrom": 1.65, "formation_energy_ev_per_atom": -2.972, "static_dielectric_constant": 4.364, "refractive_index": 1.504, "tauc_gap_ev": 6.679, "bulk_modulus_gpa": 49.719, "shear_modulus_gpa": 31.448, "electronic_dielectric_constant": 2.236, "hse06_gap_between_levels_at_gamma_ev": 6.172, "failures": [], "structure_from_the_learned_potential": {"cubic_cell_side_angstrom": 11.143, "positions_angstrom": {"Al": [[1.675, 5.223, 7.645], [5.232, 9.452, 9.527], [11.004, 10.042, 8.431], [8.712, 6.302, 2.479], [8.551, 8.013, 5.119], [10.743, 7.748, 3.534], [1.083, 1.306, 8.742], [3.835, 10.011, 5.626]], "O": [[2.4, 2.382, 1.637], [10.456, 1.193, 0.601], [10.129, 9.145, 4.501], [9.421, 6.718, 4.164], [11.141, 4.942, 7.618], [2.247, 3.593, 3.996], [9.827, 7.745, 1.971], [0.902, 7.198, 0.617], [2.707, 6.796, 8.081], [2.765, 1.044, 8.652], [3.741, 9.234, 8.642], [4.758, 9.552, 4.299], [8.78, 2.021, 2.726], [8.544, 0.069, 4.489], [5.007, 6.975, 4.057], [7.219, 8.499, 4.192], [11.014, 0.571, 5.087], [2.228, 5.677, 5.993], [4.735, 2.677, 9.145], [6.262, 4.365, 0.289], [5.169, 2.598, 1.901], [7.911, 2.536, 5.191], [3.839, 1.011, 10.991], [1.694, 5.032, 1.919], [10.728, 9.528, 0.364], [0.416, 11.124, 9.781], [3.293, 7.35, 1.497], [2.616, 4.243, 8.714], [10.524, 0.083, 2.737], [0.537, 0.245, 7.405], [1.059, 8.83, 8.143], [4.116, 1.839, 4.342], [5.454, 6.867, 0.048], [5.098, 5.234, 9.225], [6.796, 1.704, 7.404], [1.212, 7.308, 3.208], [3.737, 4.037, 11.14], [6.627, 4.174, 6.877], [4.569, 9.27, 11.099], [4.767, 0.022, 6.527], [8.336, 8.025, 6.81], [9.754, 4.547, 9.796], [1.95, 1.974, 5.99], [0.089, 2.868, 2.563], [6.769, 8.794, 9.018], [9.793, 7.214, 10.476], [7.091, 5.943, 2.81], [7.215, 10.365, 7.114], [7.616, 5.975, 9.934], [3.997, 3.586, 6.196], [3.975, 0.347, 2.299], [9.09, 5.387, 1.054], [1.665, 11.096, 0.959], [5.708, 4.5, 4.507], [4.629, 5.085, 2.247], [9.011, 3.28, 7.53], [2.205, 10.536, 5.456], [4.852, 6.052, 6.523], [3.238, 8.319, 6.341], [0.073, 2.637, 8.852], [5.683, 8.47, 2.086], [5.382, 0.138, 9.006], [6.412, 1.024, 3.484], [9.349, 9.687, 8.518]], "Si": [[2.952, 0.912, 1.179], [7.647, 2.917, 6.761], [7.876, 1.465, 3.978], [4.936, 1.447, 3.016], [6.062, 0.284, 7.402], [1.855, 6.682, 1.844], [5.643, 5.647, 3.375], [6.133, 5.645, 10.415], [7.938, 9.135, 7.929], [9.066, 5.733, 10.625], [1.606, 3.511, 2.507], [3.075, 2.778, 5.127], [1.222, 0.524, 5.942], [10.061, 10.772, 4.221], [3.983, 4.081, 9.514], [5.699, 8.436, 3.696], [0.21, 11.009, 0.253], [4.132, 1.22, 9.433], [3.382, 6.66, 6.462], [10.27, 3.852, 8.428], [4.687, 8.0, 0.911], [4.925, 3.976, 1.112], [5.303, 4.552, 6.062], [2.575, 8.442, 7.982], [10.252, 1.628, 2.162], [10.613, 7.924, 0.515]]}}, "structure_relaxed_by_dft": {"cubic_cell_side_angstrom": 11.132, "positions_angstrom": {"Al": [[1.674, 5.221, 7.628], [5.239, 9.444, 9.533], [10.993, 10.039, 8.422], [8.701, 6.296, 2.483], [8.553, 7.993, 5.116], [10.734, 7.735, 3.537], [1.088, 1.304, 8.719], [3.83, 10.012, 5.617]], "O": [[2.395, 2.375, 1.636], [10.441, 1.193, 0.6], [10.113, 9.128, 4.507], [9.412, 6.701, 4.154], [11.128, 4.957, 7.603], [2.249, 3.597, 3.99], [9.824, 7.736, 1.97], [0.909, 7.201, 0.61], [2.698, 6.788, 8.072], [2.767, 1.035, 8.637], [3.76, 9.212, 8.64], [4.774, 9.557, 4.304], [8.761, 2.004, 2.721], [8.53, 0.067, 4.5], [4.997, 6.976, 4.052], [7.226, 8.483, 4.187], [10.998, 0.578, 5.074], [2.229, 5.679, 5.975], [4.736, 2.672, 9.129], [6.249, 4.366, 0.29], [5.156, 2.59, 1.905], [7.905, 2.543, 5.184], [3.836, 1.013, 10.979], [1.684, 5.026, 1.907], [10.707, 9.523, 0.353], [0.412, 11.126, 9.763], [3.298, 7.338, 1.498], [2.615, 4.239, 8.694], [10.507, 0.07, 2.733], [0.541, 0.236, 7.39], [1.064, 8.829, 8.149], [4.1, 1.831, 4.346], [5.451, 6.874, 0.041], [5.091, 5.233, 9.214], [6.804, 1.689, 7.394], [1.215, 7.306, 3.203], [3.727, 4.023, 11.124], [6.621, 4.166, 6.88], [4.555, 9.282, 11.099], [4.751, 0.036, 6.525], [8.321, 7.995, 6.807], [9.757, 4.543, 9.786], [1.939, 1.981, 5.991], [0.087, 2.856, 2.572], [6.771, 8.774, 9.032], [9.788, 7.207, 10.456], [7.078, 5.939, 2.798], [7.191, 10.326, 7.106], [7.613, 5.968, 9.921], [3.991, 3.588, 6.202], [3.966, 0.335, 2.302], [9.083, 5.39, 1.056], [1.661, 11.075, 0.954], [5.696, 4.5, 4.509], [4.609, 5.077, 2.248], [9.004, 3.281, 7.527], [2.202, 10.533, 5.431], [4.853, 6.058, 6.526], [3.24, 8.323, 6.341], [0.089, 2.64, 8.819], [5.684, 8.467, 2.085], [5.381, 0.134, 9.0], [6.398, 1.021, 3.497], [9.34, 9.679, 8.502]], "Si": [[2.947, 0.905, 1.179], [7.644, 2.913, 6.758], [7.863, 1.461, 3.982], [4.924, 1.439, 3.022], [6.055, 0.276, 7.394], [1.858, 6.674, 1.84], [5.631, 5.641, 3.37], [6.128, 5.646, 10.402], [7.929, 9.108, 7.928], [9.064, 5.725, 10.612], [1.601, 3.507, 2.504], [3.069, 2.783, 5.128], [1.218, 0.53, 5.927], [10.043, 10.757, 4.221], [3.978, 4.075, 9.498], [5.703, 8.434, 3.694], [0.206, 11.001, 0.243], [4.133, 1.214, 9.421], [3.381, 6.663, 6.452], [10.266, 3.857, 8.412], [4.682, 8.002, 0.912], [4.913, 3.966, 1.113], [5.299, 4.552, 6.066], [2.579, 8.437, 7.986], [10.237, 1.621, 2.163], [10.602, 7.919, 0.51]]}}, "run_times": ["melt and quench on the learned potential PET-MAD-S 1.6, 6 runs (98 atoms): 2,923 to 3,448 s each on 4 vCPUs (Intel Xeon).", "r²SCAN+rVV10 relaxation in VASP, 6 runs (98 atoms): 267 to 419 s each on 16 vCPUs (AMD EPYC, Intel Xeon).", "r²SCAN response to a field in VASP, 4 runs (98 atoms): 733 to 1,367 s each on 16 vCPUs (AMD EPYC, Intel Xeon).", "r²SCAN+rVV10 force constants in VASP, 4 runs (98 atoms): 367 to 685 s each on 16 vCPUs (AMD EPYC, Intel Xeon).", "r²SCAN+rVV10 elastic constants in VASP, 6 runs (98 atoms): 720 to 1,055 s each on 16 vCPUs (AMD EPYC, Intel Xeon).", "HSE06 levels in VASP, 4 runs (98 atoms): 103 to 165 s each on 16 vCPUs (AMD EPYC, Intel Xeon).", "r²SCAN optical spectrum in VASP, 4 runs (98 atoms): 388 to 696 s each on 16 vCPUs (AMD EPYC, Intel Xeon).", "r²SCAN response to a field in VASP (again, by damped steps, as the Born charges had missed their sum rule), 3 runs (98 atoms): 892 to 2,773 s each on 16 vCPUs (AMD EPYC, Intel Xeon)."]}